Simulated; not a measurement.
{"formula": "Sr2ZnP2", "space_group": "Ibam", "property": "point defect", "of": {"defect": "P on Zn's site"}, "method": {"name": "r²SCAN+rVV10 supercell at one k-point, searched from several starting structures in PBEsol, corrected for its size, and set against HSE06's band edges", "program": "VASP 6.6.1, with our DFT code for the band edges and the permittivity, and pydefect 0.10.1 for the correction"}, "notes": ["Charges from +3 to −1 were calculated, in a supercell of 50 atoms whose images lie 11.6 Å apart. There, at one mean-value k-point, away from Γ, VASP relaxed 14 defect structures with PBEsol, and then, with r²SCAN+rVV10, the best at each charge that the defect held. A relaxation stops, often at its first step in the second functional, once it is predicted to gain under 4 meV more in the first or 8 meV in the second, and that gain is counted. One that runs out of steps may have up to 50 meV left. The size correction (after Kumagai and Oba) uses a static permittivity of 14 to 21 by axis."], "caution": "Some of these results are doubtful; see the notes after them.", "structure": {"cell": {"a": 6.443, "b": 12.456, "c": 6.173}, "sites": [["Sr", "8j", 0.1912, 0.3594, 0], ["Zn", "4a", 0, 0, 0.25], ["P", "8j", 0.2089, 0.1109, 0]], "relaxed_in": "r²SCAN+rVV10", "starting_structure": "a calculated one from the Open Quantum Materials Database"}, "values": {"host_band_gap_eV": 1.4, "stable_charges": [3, 1, 0, -1], "further_charges_may_be_stable": true, "transition_levels": [{"charges": "+3/+1", "above_valence_band_eV": 0.27, "below_conduction_band_eV": 1.13}, {"charges": "+1/0", "above_valence_band_eV": 0.74, "below_conduction_band_eV": 0.66}, {"charges": "0/-1", "above_valence_band_eV": 0.85, "below_conduction_band_eV": 0.55}], "formation_energy_with_fermi_level_at_valence_band_top_eV": {"+3": 0.72, "+2": 1.03, "+1": 1.26, "0": 2.0, "-1": 2.85}, "formation_energy_with_fermi_level_in_mid_gap_eV": 1.96, "growth_for_these_energies": {"favours_the_defect": "most", "chemical_potentials_from_elements_at_0_K_eV": {"P": -0.55, "Zn": -0.57}, "in_equilibrium_with": ["solid Sr₃P₄ from the Materials Project", "solid Sr₃Zn₂P₄ from Alexandria"]}, "opposite_growth": {"chemical_potentials_from_elements_at_0_K_eV": {"P": -1.82, "Zn": -0.17}, "in_equilibrium_with": ["solid Sr₄Zn₅₁ from the Materials Project", "solid Sr₃P₂ from the Materials Project"], "adds_to_formation_energy_eV": 1.68}, "unpaired_electrons": {"+3": 0, "+1": 0, "0": 1, "-1": 0}, "capture_of_a_carrier": {"charge_before": 0, "captures": "hole", "zero_phonon_line_eV": 0.74, "relaxation_energy_eV": 0.5, "mean_phonon_energy_meV": 28, "huang_rhys_factor": null, "classical_barrier_to_nonradiative_capture_eV": 0.03, "emission_peak_if_radiative_eV": null, "emission_width_at_300_K_eV": null}}, "ground_state": {"method": "r²SCAN+rVV10", "program": "our DFT code", "energy_above_hull_meV_per_atom": 0, "magnetic_order": "none"}, "notes_on_the_results": {"notes": ["Aligned by the mean electrostatic potential, HSE06's valence-band top lies 0.27 eV below r²SCAN+rVV10's, and its conduction-band bottom 0.14 eV above r²SCAN+rVV10's, whose gap is 0.99 eV with the supercell's settings. Unless it is said below, a deep level stays put while those edges move, so its depth changes by that edge's shift.", "The level (+3/+1) takes more than one electron at once, but there the charge +2 lies 0.04 eV higher, so near that a negative U isn't shown.", "At a charge of +3, it has 4 P at 2.22 Å, where Zn had 4 P at 2.47 Å. At a charge of +1, it has 3 P at 2.21 to 2.27 Å, where Zn had 4 P at 2.47 Å (of which 1 P is now 3.15 Å away), and lies 0.3 Å off the site. At a charge of 0, with one unpaired electron and 54% of the atoms' spin on three P, it has 3 P at 2.27 to 2.38 Å, where Zn had 4 P at 2.47 Å (of which 1 P is now 3.32 Å away), and lies 0.5 Å off the site. At a charge of −1, it has 3 P at 2.32 to 2.69 Å and 1 Sr at 2.73 Å, where Zn had 4 P at 2.47 Å (of which 1 P is now 3.56 Å away), and lies 0.8 Å off the site.", "At a charge of 0 the defect can capture a hole from the valence-band top, which frees 0.74 eV. The atoms then move, by 9.5 amu^½ Å in mass-weighted distance, and give 0.50 eV to phonons, so the emission peaks at 0.24 eV. Of that relaxation, 0.10 eV is the correction for the cell's size, mostly for the ions' polarisation beyond it. The motion and its forces are only those within the cell. By the forces that set off that motion, the phonons' mean energy is 28 meV, and so the Huang–Rhys factor is 18. That makes the band 0.28 eV wide at half its height in the cold, and 0.39 eV at 300 K. The two states' parabolas cross 0.03 eV up, which is the classical barrier to capture without light. Any error in HSE06's gap passes into these energies. Stiff modes rule the phonons' mean energy, and far softer ones the atoms' motion, so that Huang–Rhys factor can't be trusted. By these energies so much of what the capture frees goes to phonons that it would hardly give light, so its peak and width are only for information. In our tests in GaN, this method's emission peaks were 0.15 to 0.9 eV too low.", "That near the valence-band top, and at so high a charge, (+3/+1) may not lie in the gap at all, given the error of the correction for the cell's size.", "The level (+3/+1) lies inside r²SCAN's own valence band, and would leave the gap if it moved with that edge to HSE06's. The charge 0 is stable by only 0.05 eV, which is within this method's error, so it may not be stable at all. Only the nearest neighbours are listed, so longer bonds may be left out.", "The remaining notes are on the crystal's structure and ground state.", "At its size, the gap in r²SCAN+rVV10 is typically 20 to 40% too narrow, by our tests, and can be under half the real one."], "on_the_method": {"known_error": "This sort of defect wasn't checked systematically, but donors' levels deeper than 0.1 eV were 0.4 eV from measured ones on average, and anion vacancies' 0.6 eV; formation energies were 0.5 eV off for Schottky and Frenkel pairs, nearly all in halides, and a like calculation of neutral oxygen vacancies was 0.8 eV off."}}, "run_times": {"this_property": ["Our DFT code, r²SCAN single point, 2 runs (10 atoms): 10 s (36 k-points) and 14 s (147 k-points) on 4 vCPUs (AMD EPYC).", "Our DFT code, r²SCAN single point with band energies, 2 runs (10 atoms, 36 k-points): 8 s (bands at 8 k-points) and 21 s (bands at 63 k-points) on 4 vCPUs (AMD EPYC).", "Our DFT code, HSE06 single point with band energies (10 atoms, 75 k-points, bands at 1 k-point): 2.1 min on 16 vCPUs (Intel Xeon).", "Our DFT code, r²SCAN single point with band energies (10 atoms, 75 k-points, bands at 4 k-points): 10 s on 4 vCPUs (Intel Xeon).", "Our DFT code, r²SCAN DFPT Γ-point phonons, permittivity and Born charges with their ground state (10 atoms, 96 k-points, further k-points of its own for the field's response): 40 s on 16 vCPUs (Intel Xeon).", "pydefect, finite-size charge corrections, 17 runs: 1 to 2 s each on 4 vCPUs (AMD EPYC), summing to 18 s.", "Its runs, timed or not, include those on the perfect crystal, and any on an element, but not those behind its hull of competing phases."]}}